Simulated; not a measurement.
{"material": "amorphous SiO₂/largely crystalline HfO₂ with an oxide layer of 50% Be and 50% La, at 3.6×10¹⁴ cations/cm²", "family": "thinner and thicker dipole layers between amorphous silica and largely crystalline hafnia", "design": {"dopant": "La", "codopant": "Be", "share": 50, "cations": 4}, "added_cations_1e14_per_cm2": {"Be": 1.81, "La": 1.81}, "method": "Learned potentials made this structure. NEP89 quenched the two films, and PET-MAD relaxed them, and then, with every mass set to 25 u, melted the middle of the stack at 5000 K, held it at 3200 K for 4.5 ps, cooled it to 1400 K in 9 ps and then to 100 K, and relaxed it. r²SCAN at 500 eV (PAW, Γ point, dipole correction) then relaxed it for up to 12 steps, towards 0.12 eV/Å. Atoms tagged 0 stayed where the potentials put them, and those tagged 2 moved as one body. The undoped stacks' and crystalline oxides' values were calculated beforehand in the DFT code, with the same PAW files. A threshold shift is the vacuum step of a blank, which is the same stack with a layer of HfO₂, less this stack's. The blank's layer has as many cations as this one. What HSE06 adds to the blank is taken from a blank with eight. No cell was tested for whether bonds still join the silica to the hafnia.", "check_against_measurements": "At this dose the method failed its check. With La, Al and Y, mean shifts from the blank were 0.165 V off, where predicting no shift gives 0.166, though the three came out in the measured order. From the stack with no layer, which wasn't the check's zero, they were 0.05 V off. The measured values were interpolated or scaled from other doses, and the other elements and quantities are unchecked at this one. No measured shift was compared for Be. Measured with La alone, in other stacks: −55 mV for each 10¹⁴/cm² (Suarez-Segovia et al., IEEE Electron Device Letters), and −0.35 V from a cap of unknown dose (Sato et al., VLSI Symposium 2008).", "limits": "There is no silicon channel, gate metal or fixed charge, and the layer was put at the interface by hand. The potentials have no explicit long-range electrostatics. PET-MAD's energies favour large dipoles more than r²SCAN's do, so it probably exaggerates differences between layers. The slab's free faces can set its gap. The melt's height is fixed by an assumed volume for each oxide, which the added thickness mostly repeats.", "note": "This is one small glass. Its step scatters from glass to glass by 0.6 to 1.2 V, depending on the layer, so only the mean of many is a prediction. A state's shares are as the DFT code divides it among the atoms, and another division would give other shares.", "zero_of_the_shifts": "The blank only adds HfO₂ to HfO₂, which should shift nothing, yet its vacuum step lies 0.21 ± 0.05 V from that of the stack with no layer, for an unknown cause. So the zero of these shifts is unsure by about that much, and those from the blank were mostly more negative than the measured ones.", "threshold_shift_of_all_cells_V": {"mean": -0.301, "standard_error": 0.077, "cells": 127, "mean_from_the_stack_with_no_layer": -0.089}, "r2SCAN": {"vacuum_step_hafnia_less_silica_eV": -1.537, "slab_gap_eV": 4.204, "highest_filled_state_shares": {"O": 0.95, "Si": 0.01, "Hf": 0.03, "La": 0.0, "Be": 0.0}, "lowest_empty_state_shares": {"O": 0.38, "Si": 0.0, "Hf": 0.61, "La": 0.01, "Be": 0.0}, "threshold_shift_V": -0.005, "largest_force_left_eV_per_angstrom": 0.114, "dopants": {"Be": {"effective_coordination_number": 3.55, "oxygen_bond_angstrom": 1.636, "share_of_its_oxygens_on_Si": 0.38, "share_of_its_oxygens_on_Hf": 0.88}, "La": {"effective_coordination_number": 5.59, "oxygen_bond_angstrom": 2.468, "share_of_its_oxygens_on_Si": 0.36, "share_of_its_oxygens_on_Hf": 0.82}}, "Si_O_Si_bridges": 42, "oxygens_on_one_Si": 12, "O_O_bonds": 0}, "structure_from_the_learned_potentials": {"cell_angstrom": [10.5, 10.5, 28.0], "elements": "O Si Si Si O O O Si O O O O O O O Si O O Si Si O O Si O O Si O O Si O Si O Si O Si O O O Si O O O O O Si Si O O O Si O O O O Si O O Si O O O O O Si O Si O Si Si Si O O O O O Hf O Hf O O Hf Hf Hf Hf Hf O O O Hf O O O O Hf O Hf O O O O O O O O O O O O O Hf O Hf Hf O Hf Hf O O O O Hf Hf O O O Hf O O Hf O Hf Hf Hf O O O Hf O O O O Hf O O O La O La O O Be Be O", "tags": "111010100110101011000100100011101000011111101111011010101000010100111010111121111111212121222221221212221222122122211111211122211122221122122121111111111", "positions_angstrom": [[4.67, 9.098, 13.15], [7.538, 9.039, 10.659], [2.111, 6.238, 11.521], [6.634, 8.382, 7.74], [6.781, 1.157, 13.946], [3.826, 2.789, 9.055], [9.155, 8.764, 10.468], [9.465, 2.589, 8.508], [0.504, 2.255, 8.044], [3.022, 7.537, 11.892], [7.418, 3.204, 11.055], [0.215, 10.23, 8.002], [7.002, 7.82, 11.59], [9.564, 5.928, 6.321], [7.283, 10.312, 11.64], [0.152, 10.073, 6.366], [2.67, 2.45, 11.416], [8.947, 2.069, 12.744], [8.408, 1.641, 6.071], [4.251, 2.934, 7.516], [5.741, 6.997, 7.742], [7.026, 9.014, 14.119], [5.97, 5.375, 7.663], [7.142, 5.053, 6.599], [6.617, 5.365, 11.92], [5.689, 0.572, 6.333], [8.088, 7.968, 7.197], [10.138, 7.206, 8.631], [1.908, 1.02, 11.623], [9.894, 4.212, 11.887], [6.34, 4.331, 10.673], [8.391, 1.663, 7.706], [3.449, 3.537, 10.497], [6.766, 9.087, 9.182], [2.854, 0.858, 6.379], [1.548, 0.157, 5.707], [4.211, 0.313, 5.663], [1.186, 0.745, 10.208], [9.877, 7.311, 10.189], [9.116, 4.097, 14.956], [1.727, 5.489, 12.875], [2.265, 8.898, 14.207], [2.754, 5.043, 10.516], [4.683, 4.481, 7.216], [3.099, 8.894, 12.833], [5.461, 8.755, 14.503], [5.214, 7.221, 14.93], [9.49, 2.28, 10.075], [3.076, 2.492, 6.454], [7.492, 10.352, 13.289], [8.754, 6.232, 10.656], [6.43, 4.784, 9.099], [0.772, 6.951, 10.892], [9.149, 4.119, 8.112], [7.812, 6.476, 11.968], [2.651, 0.53, 7.989], [1.229, 3.665, 14.862], [9.586, 7.378, 7.098], [9.504, 0.503, 5.673], [8.792, 3.213, 5.672], [6.974, 1.133, 5.483], [4.922, 3.734, 11.151], [6.045, 9.573, 6.828], [2.799, 3.701, 15.376], [5.433, 1.809, 7.37], [8.686, 4.574, 6.618], [0.872, 1.167, 12.87], [9.938, 1.101, 13.595], [8.99, 2.996, 11.423], [1.196, 0.878, 8.623], [9.122, 10.218, 13.557], [10.424, 8.464, 6.2], [8.13, 4.988, 18.162], [7.037, 0.116, 17.362], [1.602, 2.433, 18.921], [10.448, 5.088, 13.632], [10.149, 1.194, 20.702], [3.144, 3.836, 18.373], [6.555, 2.433, 16.536], [8.201, 2.457, 18.771], [8.454, 1.545, 17.044], [10.012, 4.472, 18.523], [10.336, 8.814, 18.354], [6.551, 8.948, 18.421], [6.649, 4.973, 22.091], [4.776, 10.261, 18.476], [4.9, 8.925, 22.455], [1.42, 10.237, 18.832], [4.9, 7.557, 20.985], [2.718, 10.45, 16.662], [3.144, 3.723, 20.505], [6.648, 6.441, 20.696], [10.152, 3.722, 20.508], [10.148, 4.972, 22.094], [3.146, 1.193, 20.7], [1.216, 1.161, 17.455], [4.896, 3.676, 22.455], [1.401, 8.922, 22.457], [6.254, 4.974, 16.256], [10.148, 6.441, 20.7], [3.065, 5.106, 16.257], [1.4, 3.675, 22.467], [1.398, 0.864, 22.517], [8.398, 0.868, 22.516], [2.836, 2.593, 16.67], [8.395, 6.12, 22.514], [6.656, 3.72, 20.508], [4.9, 0.866, 22.509], [4.848, 2.486, 18.656], [4.899, 2.307, 20.984], [6.656, 8.97, 20.502], [5.063, 0.875, 16.894], [1.398, 7.556, 20.982], [1.397, 6.118, 22.515], [8.399, 7.559, 20.983], [1.412, 6.575, 16.804], [10.0, 1.574, 15.172], [5.084, 9.868, 15.653], [1.481, 5.015, 18.286], [1.515, 7.687, 18.889], [10.148, 10.219, 22.088], [3.081, 9.071, 18.368], [0.819, 8.628, 16.551], [8.669, 6.338, 13.336], [3.15, 6.442, 20.7], [6.651, 10.222, 22.087], [10.151, 8.971, 20.501], [3.181, 7.729, 16.783], [6.449, 3.883, 18.114], [8.427, 8.281, 18.862], [1.398, 2.309, 20.991], [8.4, 2.311, 20.989], [3.148, 10.218, 22.087], [8.404, 3.676, 22.466], [4.076, 3.333, 14.484], [10.053, 6.476, 17.701], [3.147, 4.971, 22.092], [6.652, 1.193, 20.697], [9.826, 0.211, 17.585], [4.9, 6.118, 22.517], [8.402, 8.925, 22.458], [4.926, 6.531, 16.814], [3.148, 8.97, 20.5], [4.831, 7.756, 18.812], [0.286, 6.302, 15.215], [6.348, 3.366, 14.173], [10.213, 2.969, 17.133], [8.354, 6.333, 15.958], [4.783, 5.066, 18.38], [6.654, 7.578, 17.019], [2.105, 9.164, 15.692], [10.284, 3.152, 15.507], [2.775, 10.212, 11.92]]}, "structure_after_r2SCAN": {"cell_angstrom": [10.5, 10.5, 28.0], "elements": "O Si Si Si O O O Si O O O O O O O Si O O Si Si O O Si O O Si O O Si O Si O Si O Si O O O Si O O O O O Si Si O O O Si O O O O Si O O Si O O O O O Si O Si O Si Si Si O O O O O Hf O Hf O O Hf Hf Hf Hf Hf O O O Hf O O O O Hf O Hf O O O O O O O O O O O O O Hf O Hf Hf O Hf Hf O O O O Hf Hf O O O Hf O O Hf O Hf Hf Hf O O O Hf O O O O Hf O O O La O La O O Be Be O", "tags": "111010100110101011000100100011101000011111101111011010101000010100111010111121111111212121222221221212221222122122211111211122211122221122122121111111111", "positions_angstrom": [[4.775, 9.059, 12.81], [7.512, 9.068, 10.667], [2.093, 6.183, 11.42], [6.634, 8.382, 7.74], [7.329, 1.025, 14.298], [3.826, 2.789, 9.055], [9.128, 8.748, 10.502], [9.465, 2.589, 8.508], [0.504, 2.255, 8.044], [3.066, 7.465, 11.598], [7.359, 3.136, 11.184], [0.215, 10.23, 8.002], [6.907, 7.831, 11.516], [9.564, 5.928, 6.321], [7.338, 10.305, 11.739], [0.152, 10.073, 6.366], [2.693, 2.411, 11.388], [9.183, 1.848, 12.582], [8.408, 1.641, 6.071], [4.251, 2.934, 7.516], [5.741, 6.997, 7.742], [7.048, 8.895, 14.08], [5.97, 5.375, 7.663], [7.142, 5.053, 6.599], [6.536, 5.366, 11.846], [5.689, 0.572, 6.333], [8.088, 7.968, 7.197], [10.138, 7.206, 8.631], [2.019, 0.939, 11.517], [9.841, 4.157, 11.652], [6.325, 4.277, 10.65], [8.391, 1.663, 7.706], [3.434, 3.515, 10.473], [6.766, 9.087, 9.182], [2.854, 0.858, 6.379], [1.548, 0.157, 5.707], [4.211, 0.313, 5.663], [1.12, 0.776, 10.199], [9.815, 7.29, 10.172], [8.96, 3.983, 14.568], [1.769, 5.442, 12.792], [2.314, 8.84, 13.837], [2.71, 4.989, 10.412], [4.683, 4.481, 7.216], [3.199, 8.834, 12.506], [5.411, 8.678, 14.236], [5.03, 7.14, 14.537], [9.352, 2.146, 10.016], [3.076, 2.492, 6.454], [7.702, 10.22, 13.368], [8.628, 6.23, 10.504], [6.43, 4.784, 9.099], [0.657, 6.856, 10.949], [9.149, 4.119, 8.112], [7.712, 6.482, 11.825], [2.651, 0.53, 7.989], [1.042, 3.621, 14.527], [9.586, 7.378, 7.098], [9.504, 0.503, 5.673], [8.792, 3.213, 5.672], [6.974, 1.133, 5.483], [4.906, 3.696, 11.137], [6.045, 9.573, 6.828], [2.619, 3.653, 14.988], [5.433, 1.809, 7.37], [8.686, 4.574, 6.618], [1.113, 0.921, 12.852], [10.136, 0.878, 13.454], [8.968, 2.873, 11.376], [1.196, 0.878, 8.623], [9.331, 9.974, 13.466], [10.424, 8.464, 6.2], [7.855, 4.936, 17.838], [6.735, 0.04, 17.042], [1.349, 2.281, 18.463], [10.381, 5.062, 13.367], [9.869, 1.013, 20.257], [2.89, 3.706, 17.972], [6.137, 2.354, 16.178], [7.854, 2.32, 18.268], [8.102, 1.355, 16.471], [9.745, 4.406, 18.136], [10.064, 8.74, 17.91], [6.276, 8.844, 18.003], [6.369, 4.792, 21.646], [4.506, 10.114, 18.155], [4.62, 8.744, 22.01], [1.109, 10.13, 18.392], [4.621, 7.376, 20.54], [2.577, 10.411, 16.324], [2.865, 3.542, 20.06], [6.369, 6.26, 20.251], [9.872, 3.542, 20.063], [9.869, 4.791, 21.648], [2.867, 1.013, 20.254], [0.913, 1.051, 16.971], [4.616, 3.495, 22.01], [1.122, 8.741, 22.012], [6.088, 4.892, 15.808], [9.868, 6.261, 20.255], [2.853, 5.056, 15.868], [1.121, 3.494, 22.022], [1.118, 0.684, 22.072], [8.119, 0.687, 22.071], [2.663, 2.515, 16.244], [8.115, 5.939, 22.069], [6.376, 3.54, 20.062], [4.62, 0.685, 22.064], [4.557, 2.326, 18.309], [4.62, 2.126, 20.539], [6.376, 8.789, 20.057], [4.686, 0.796, 16.603], [1.118, 7.376, 20.537], [1.118, 5.937, 22.07], [8.12, 7.378, 20.538], [1.221, 6.492, 16.483], [10.188, 1.421, 14.996], [4.919, 9.812, 15.304], [1.247, 4.903, 17.911], [1.271, 7.564, 18.457], [9.869, 10.038, 21.643], [2.799, 8.987, 17.97], [0.67, 8.582, 16.162], [8.616, 6.348, 13.143], [2.871, 6.262, 20.255], [6.371, 10.041, 21.642], [9.871, 8.79, 20.056], [2.967, 7.701, 16.317], [6.25, 3.723, 17.763], [8.156, 8.171, 18.405], [1.118, 2.128, 20.546], [8.121, 2.13, 20.544], [2.868, 10.037, 21.642], [8.124, 3.496, 22.021], [3.894, 3.31, 14.092], [9.822, 6.395, 17.318], [2.868, 4.79, 21.646], [6.373, 1.012, 20.252], [9.495, 0.091, 17.149], [4.621, 5.938, 22.072], [8.123, 8.744, 22.013], [4.69, 6.42, 16.412], [2.868, 8.789, 20.055], [4.553, 7.593, 18.367], [0.099, 6.283, 14.913], [6.161, 3.37, 13.959], [9.93, 2.931, 16.775], [8.152, 6.312, 15.617], [4.554, 4.904, 17.934], [6.387, 7.491, 16.599], [2.073, 8.962, 15.335], [10.12, 3.084, 15.193], [2.941, 10.143, 11.558]]}, "run_times": ["melt and quench of 2 cells with the learned potential PET-MAD, 64 runs (153 atoms): 1,815 to 4,744 s each on 4 vCPUs (AMD EPYC, Intel Xeon).", "r²SCAN relaxation, 127 runs (153 atoms): 96 to 649 s each on 16 vCPUs (AMD EPYC, Intel Xeon).", "HSE06 single point, 4 runs (153 atoms): 370 to 755 s each on 16 vCPUs (AMD EPYC, Intel Xeon)."]}